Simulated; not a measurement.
{"material": "amorphous Fe₆₇Ti₁₉Zr₁₄", "nominal_atomic_percent": {"Fe": 67.0, "Ti": 19.0, "Zr": 14.0}, "how_its_cells_were_made": "The learned potential PET-OMat-S 1.0 cooled 4 melts of about 100 atoms (starting temperature 1600 to 1700 K) at 12 to 39 K/ps, with its pressure corrected to DFT's, to 45% of their starting temperature, and then to 300 K in a few ps. VASP, in r²SCAN at one k-point, with collinear spin from a ferromagnetic start, then relaxed each glass's atoms and volume at 0 K. So fast a quench leaves more disorder than a real glass has, and the composition may really crystallise or unmix.", "cell": "Number 2 of 4. One cell's values scatter about the glass's.", "atoms_in_the_cell": {"Fe": 67, "Ti": 19, "Zr": 14}, "structure": {"method": "A learned potential's quench, relaxed in r²SCAN by VASP.", "cubic_cell_side_angstrom": 11.265, "positions_angstrom": {"Fe": [[10.64, 6.48, 2.6], [10.93, 0.21, 4.76], [5.85, 4.34, 1.73], [6.0, 6.8, 5.76], [0.18, 2.35, 6.08], [8.92, 10.29, 2.87], [2.49, 6.2, 9.82], [1.25, 7.31, 7.7], [4.01, 1.9, 4.52], [1.72, 5.88, 5.7], [5.22, 4.02, 4.09], [1.3, 0.29, 6.78], [6.84, 9.11, 4.62], [0.04, 5.0, 9.46], [9.25, 9.68, 5.36], [2.45, 1.26, 11.19], [9.12, 9.35, 7.76], [9.6, 8.95, 10.27], [4.4, 4.81, 9.12], [6.22, 2.14, 5.49], [5.28, 11.13, 4.53], [0.72, 8.06, 1.22], [9.61, 0.32, 9.52], [1.52, 1.76, 4.11], [9.16, 2.58, 5.46], [2.2, 8.21, 5.3], [4.7, 9.84, 8.43], [6.41, 3.44, 8.42], [3.66, 2.33, 8.83], [6.37, 8.36, 7.48], [2.87, 4.09, 4.57], [7.95, 10.21, 0.67], [6.39, 10.72, 2.48], [9.85, 4.1, 1.89], [3.89, 6.33, 4.81], [0.62, 7.61, 10.25], [6.33, 5.87, 7.96], [2.87, 11.21, 9.17], [4.6, 9.16, 5.88], [7.89, 3.7, 0.54], [5.56, 6.81, 1.28], [10.97, 7.1, 5.21], [5.29, 9.25, 0.73], [5.77, 1.1, 8.66], [8.61, 5.0, 8.73], [5.8, 1.83, 2.74], [8.06, 5.98, 1.88], [2.55, 9.59, 7.28], [0.22, 9.39, 6.29], [9.45, 2.79, 8.33], [7.69, 1.63, 7.31], [7.06, 8.44, 2.3], [0.73, 2.44, 1.26], [1.52, 0.3, 2.25], [7.69, 1.97, 9.95], [2.4, 3.61, 10.48], [2.66, 8.68, 9.56], [9.1, 5.34, 4.3], [1.76, 6.79, 3.33], [4.05, 5.21, 0.22], [3.09, 7.43, 0.77], [2.52, 2.27, 6.42], [3.78, 5.61, 2.57], [7.93, 7.39, 9.07], [3.91, 0.12, 2.42], [7.48, 7.89, 0.07], [9.55, 8.42, 1.41]], "Ti": [[6.84, 10.65, 6.64], [0.38, 9.94, 8.88], [6.4, 6.22, 3.61], [8.02, 1.34, 1.25], [4.23, 0.58, 6.84], [10.18, 2.97, 10.89], [2.58, 10.79, 4.78], [8.89, 7.78, 3.77], [4.61, 3.98, 6.61], [2.59, 9.97, 0.47], [5.2, 3.03, 10.82], [6.77, 5.38, 10.57], [9.85, 0.38, 7.05], [7.75, 3.47, 3.35], [7.88, 0.65, 4.35], [8.34, 7.12, 6.4], [7.45, 4.36, 6.14], [10.26, 1.67, 2.96], [10.3, 7.26, 8.35]], "Zr": [[1.22, 5.26, 0.93], [7.21, 10.18, 9.48], [10.8, 10.98, 0.54], [3.29, 2.88, 1.99], [1.96, 4.42, 7.85], [10.41, 4.82, 6.72], [4.17, 8.61, 3.17], [5.11, 7.6, 9.97], [0.36, 4.25, 3.87], [0.3, 9.25, 3.43], [9.67, 6.15, 11.11], [3.78, 7.03, 7.4], [5.17, 0.4, 0.01], [0.73, 1.76, 8.99]]}}, "density": {"method": "The volume that VASP's r²SCAN gave after the learned potential's quench.", "known_error": "Against 31 measured amorphous metals it was 3% high on average, and its root-mean-square error in a change was 9%.", "g_per_cm3": 6.89}}